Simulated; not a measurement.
{"formula": "HfTi2Se", "space_group": "Cmcm", "property": "electric field gradients and quadrupole couplings", "method": {"name": "r²SCAN", "program": "dft", "known_error": "In our tests on 74 crystals, 83 quadrupole couplings of various elements lay typically 10% from the measured ones, and within 25% four times in five, though small ones can be far off."}, "notes": ["The gradients are for atoms at rest. Vzz is the tensor's principal value of largest size. A coupling is the size of eQVzz/h, for the isotope's tabulated quadrupole moment Q (Stone, IAEA, INDC(NDS)-0833, 2021).", "Spin–orbit coupling is left out, which can move the gradients at and beside Hf. In our tests it moved some heavy elements' by next to nothing, and Bi's in Bi₂Se₃ by over half."], "caution": "Some of these results are doubtful; see the notes after them.", "structure": {"cell": {"a": 3.528, "b": 9.822, "c": 8.025}, "sites": [["Hf", "4c", 0, 0.051, 0.25], ["Ti", "8f", 0, 0.3607, 0.0423], ["Se", "4c", 0, 0.7677, 0.25]], "relaxed_in": "r²SCAN", "starting_structure": "a guess, made by putting other elements into another crystal's structure, and relaxing or resizing it with learned potentials"}, "values": {"sites": {"Hf": {"Vzz_1e21_V_per_m2": 23.0, "asymmetry": 0.05, "isotope": "177Hf", "quadrupole_coupling_size_MHz": 1873, "highest_NQR_line_MHz": 401}, "Ti": {"Vzz_1e21_V_per_m2": -2.46, "asymmetry": 0.0, "Vzz_axis": "at 77° to its shortest bond (to Se)", "isotope": "49Ti", "quadrupole_coupling_size_MHz": 14.7, "highest_NQR_line_MHz": 3.15}, "Se": {"Vzz_1e21_V_per_m2": 2.95, "asymmetry": 0.98}}}, "ground_state": {"method": "r²SCAN", "program": "dft", "energy_above_hull_meV_per_atom": 0, "magnetic_order": "none"}, "notes_on_the_results": {"notes": ["Among the atoms of Ti, Vzz lies along 2 different directions.", "At Hf and Se, a coarser mesh of k-points may change the gradient by up to a quarter, or by 0.04 × 10²¹ V/m² where it is small.", "Where the asymmetry is near 1, Vzz's sign and axis say little."]}, "run_times": {"this_property": ["r²SCAN single point with electric field gradients, 2 runs (8 atoms): 16 s (1,512 k-points) and 29 s (3,024 k-points) on 16 vCPUs (AMD EPYC)."]}}